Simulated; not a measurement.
{"formula": "SrMgBr4", "space_group": "P2/m", "property": "refractive index and optical absorption", "method": {"name": "r²SCAN+rVV10 by independent particles, moved to HSE06's gap, without excitons, local fields, phonons or spin–orbit coupling", "program": "dft", "known_error": "In our tests on 54 crystals with direct gaps over 1.2 eV, it missed the refractive index measured below the gap by 3% on average, while Abbe numbers were about a quarter too high, and absorption near the edge was often only half the measured."}, "notes": ["Local fields would lower the index and the absorption most for light polarised perpendicular to its layers. In our tests on four layered semiconductors, that index less the one within the layers was 0.2 to 0.6 too high, so a large birefringence may be half the real one, and a small one many times too small or of the wrong sign.", "The onsets rest on HSE06's gap, which is too narrow in such halides, and leave out excitons, which lower a real edge and so take back part of that error. In our tests on five, that gap lay from 1.5 eV under the measured edge of absorption to 0.3 above it.", "The remaining notes are on the crystal's structure and ground state.", "The gap of a halide in r²SCAN+rVV10 is typically 25 to 35% too narrow, by our tests."], "caution": "Some of these results are doubtful; see the notes after them.", "structure": {"cell": {"a": 6.253, "b": 4.112, "c": 7.341, "beta": 91.52}, "sites": [["Sr", "1a", 0, 0, 0], ["Mg", "1f", 0, 0.5, 0.5], ["Br", "2m", 0.237, 0, 0.3636], ["Br", "2n", 0.2563, 0.5, 0.801]], "relaxed_in": "r²SCAN+rVV10", "starting_structure": "a calculated one from the Alexandria database"}, "values": {"refractive_index_at_long_wavelengths": 1.79, "electronic_permittivity": 3.19, "refractive_index_at_589_nm": 1.82, "refractive_index_at_589_nm_by_polarisation": {"nearly perpendicular to the bc plane": 1.79, "along b": 1.83, "at 7° from c": 1.84}, "birefringence_at_long_wavelengths": 0.042, "birefringence_at_589_nm": 0.046, "abbe_number": 35, "onset_of_direct_absorption_at_1_per_μm_eV": 5.08, "onset_above_band_gap_eV": 0.22, "onset_of_direct_absorption_at_10_per_μm_eV": 6.21, "direct_absorption_at_589_nm_per_μm": 0, "efficiency_of_an_ideal_solar_cell_0.5_μm_thick_by_direct_absorption_percent": 0.0}, "ground_state": {"method": "r²SCAN+rVV10", "program": "dft", "energy_above_hull_meV_per_atom": 76, "magnetic_order": "none"}, "notes_on_the_results": {"notes": ["Every transition is moved up by 0.56 eV, which makes the least direct gap 4.86 eV, as in HSE06. That is also its band gap.", "The transition across r²SCAN+rVV10's least direct gap, at Γ, is allowed: its Kane energy 2|p|²/m is 1.64 eV, as a mean over polarisations.", "Some polarisation reaches 1 per μm at 4.89 eV, and at 5.28 eV all of them do, a spread of 0.39 eV. The first polarisation lies at 4° from a and the last at 14° from c, 82° apart.", "Up to 12 eV, the mean ε₂, smoothed by 0.1 eV, has a peak of 5.8 at 9.3 eV.", "Spin–orbit coupling, which is left out, narrows the band gap by 0.09 eV, and may move the onsets by as much."]}, "run_times": {"this_property": ["HSE06 single point with band energies (6 atoms, 45 k-points, bands at 5 k-points): 10 s on 16 vCPUs (Intel Xeon).", "r²SCAN+rVV10 single point with independent-particle optics (6 atoms, 90 k-points, 45-point k-mesh for the optics, 63 bands, k·p interpolation between the k-points): 39 s on 4 vCPUs (Intel Xeon).", "r²SCAN+rVV10 single point with independent-particle optics (6 atoms, 90 k-points, 1 k-point for the optics, 22 empty bands): 18 s on 4 vCPUs (Intel Xeon).", "Together these used 6.5 vCPU-minutes."]}}